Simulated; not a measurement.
{"formula": "TiFe4Al", "space_group": "F-43m", "property": "magnetic ground state among collinear orders", "method": {"name": "r²SCAN", "program": "dft", "known_error": "On metals of V to Ni other than oxides and halides in our tests, it told rightly whether a magnet has a net moment or is an antiferromagnet in 82 of 96, made strong magnets' net moments 14% too large on average, and gave moments to 13 of 22 that have no magnetic order. Its competing phases and elements may have used any of our builds. Put on one zero, their energies agreed within 0.13 meV per atom in nine of ten, but about one magnetic run in fifty ended in another state."}, "notes": ["The moments are spins alone, and a site's is that within a sphere whose radius is about 0.4 of its atom's shortest bond.", "The polarisation is averaged over about 0.1 eV.", "Moments that are too large can reverse the polarisation's sign, as they do in iron.", "r²SCAN puts the magnetic metals Cr, Fe and Co too low in energy beside many of their compounds, so one that has been made can seem unstable, most of all where that element is among its competing phases.", "In our tests r²SCAN made most magnetic metals' net moments too large, a few by over half. A weak moment can be several times too large, and even a large one may not be real."], "caution": "Some of these results are doubtful; see the notes after them.", "structure": {"cell": {"a": 6.74}, "sites": [["Ti", "4a", 0, 0, 0], ["Fe", "16e", 0.6242, 0.6242, 0.6242], ["Al", "4c", 0.25, 0.25, 0.25]], "relaxed_in": "r²SCAN", "starting_structure": "a calculated one from the Alexandria database"}, "values": {"magnetic_order": "ferrimagnetic", "kind_of_order_is_decided_in_this_method": true, "net_moment_μB_per_formula_unit": 7.07, "magnetisation_T": 1.08, "site_moments_μB": {"Ti": -1.13, "Fe": 2.28, "Al": -0.14}, "spin_polarisation_at_fermi_level_percent": 47, "list_of_orders": [{"order": "the ground state's order (spins opposed in none of the Fe–Fe pairs at 2.37 Å, none at 2.40 Å and all of the Fe–Ti pairs at 2.80 Å)", "energy_meV_per_magnetic_atom": 0}, {"order": "spins opposed in half of the Fe–Fe pairs at 2.37 Å, none at 2.40 Å and 3/4 of the Fe–Ti pairs at 2.80 Å (0.5 μB on Ti)", "energy_meV_per_magnetic_atom": 135}, {"order": "spins opposed in none of the Fe–Fe pairs at 2.37 Å, half at 2.40 Å and half of the Fe–Ti pairs at 2.80 Å (0.2 μB on Ti)", "energy_meV_per_magnetic_atom": 164}]}, "ground_state": {"method": "r²SCAN", "program": "dft", "energy_above_hull_meV_per_atom": 27}, "notes_on_the_results": {"notes": ["By their coarse meshes of k-points, the list's energies can be several meV off.", "This is the lowest state found from 17 collinear starts. The list's distances and energies, per Fe, are from rougher runs with fewer k-points, on the structure relaxed from parallel spins. Some spins of a parallel start turned over by themselves, so there is no relaxed parallel state to compare with. The list leaves out further states, from +176 up."]}}